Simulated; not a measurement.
{"formula": "SrPtZnAl", "space_group": "R3m", "property": "orbital make-up of the electronic states", "method": {"name": "r²SCAN, with Löwdin's projections of the states", "program": "our DFT code", "known_error": "In our tests on 61 crystals, our DFT code and VASP agreed within 0.05 eV on a centre and 1 point on a share nine times in ten, but another choice of orbitals often changes a share by 10 to 60% of itself, and typically moves a centre by 0.1 eV, or by 0.3 for an early metal's d and 0.7 for a metal's p."}, "notes": ["Our DFT code projects the states on free atoms' orbitals, made orthogonal by Löwdin's method, and our own script averages over energy, so counts and shares are approximate.", "A shell's centre is the mean energy of the middle 80% of its filled states, over all its element's atoms, and its marks are the means around their 10% and 90% points. Its count includes its share of the bonds, so a formally empty shell has one too.", "In our tests against measurement (in arXiv:1505.05245 and arXiv:2007.11150), r²SCAN put the d states of Zn and Cd 1.6 to 3.2 eV too high.", "Energies are from the Fermi level, and states are counted down to −12 eV, or −17 for Zn 3d and Al 3p. A shell may have gaps between its marks, so its centre is a mean and needn't be a level. Weight in a distant band can pull a mark far out, and the centre too.", "Densities of states are of both spins, and are converged to about 5%, except beside narrow peaks and in dips. Those at the Fermi level are averaged over about 0.1 eV, so beside a steep edge they take in its tail.", "The rest of the states lies in shells that aren't named, such as most elements' outer s, or in no orbital, as between the atoms. Most metals' empty p shells aren't projected on, so their neighbours' counts and shares take in part of that weight.", "The empty d shell of Sr is projected on for the shares, and not for the counts.", "The d shell of Sr is wide enough to take in part of the neighbours' states, so its weight at the Fermi level can be too high.", "These states are calculated without spin–orbit coupling, which would split Pt 5d."], "values": {"filled_shells": {"Pt 5d": {"electrons_per_atom": 9.3, "centre_eV": -3.62, "lower_mark_eV": -5.3, "upper_mark_eV": -2.4}, "Zn 3d": {"electrons_per_atom": 10.0, "centre_eV": -7.61, "lower_mark_eV": -7.8, "upper_mark_eV": -7.1}, "Al 3p": {"electrons_per_atom": 2.9, "centre_eV": -2.94, "lower_mark_eV": -6.7, "upper_mark_eV": -0.4}}, "states_at_the_fermi_level_per_eV_per_atom": 0.36, "mean_states_per_eV_per_atom_in_ranges_from_the_fermi_level": {"−1.5 to 0 eV": 0.42, "−0.3 to 0 eV": 0.44, "0 to 0.3 eV": 0.31, "0 to 1.5 eV": 0.47}, "shares_at_the_fermi_level_percent": {"Al 3p": 31, "Sr 4d": 27, "Pt 5d": 11, "Zn 3d": 1, "the rest": 31}, "states_at_the_fermi_level_per_eV_per_atom_of_its_element": {"Sr 4d": 0.38, "Pt 5d": 0.15, "Zn 3d": 0.008, "Al 3p": 0.45}}, "structure": {"cell": {"a": 4.373, "c": 16.51}, "sites": [["Sr", "3a", 0, 0, 0], ["Pt", "3a", 0, 0, 0.1901], ["Zn", "3a", 0, 0, 0.8093], ["Al", "3a", 0, 0, 0.5186]], "relaxed_in": "r²SCAN", "starting_structure": "a calculated one from the Alexandria database"}, "ground_state": {"method": "r²SCAN", "program": "our DFT code", "energy_above_hull_meV_per_atom": 7, "magnetic_order": "none"}, "notes_on_the_results": {"notes": ["Within 1.5 eV of the Fermi level the density of states, per eV and atom and averaged over about 0.1 eV, is highest (0.59) at +0.60 eV. Within 1.5 eV of the Fermi level it is lowest (0.31) at +0.20 eV."]}, "run_times": {"this_property": ["Our DFT code, r²SCAN single point with density of states, 2 runs (4 atoms, 10×10×10 k-mesh, 18×18×18 k-mesh for the density of states): 19 to 23 s each on 16 vCPUs (AMD EPYC).", "Of these, the runs added for the analysis of the shells (methods run: r²SCAN) used 6.1 vCPU-minutes.", "Of these, the runs added for the analysis of the Fermi level (methods run: r²SCAN) used 5.1 vCPU-minutes.", "A calculation may also rest on runs that weren't added for it."]}}